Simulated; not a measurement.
{"material": "amorphous Ta₆₆Nb₂₃Ti₁₁ oxide", "family": "optical oxide films and glasses", "design": {"base": "Ta", "second": "Nb", "second_percent": 23, "third": "Ti", "third_percent": 11, "fourth": null, "fourth_percent": 0}, "nominal_atomic_percent": {"Nb": 6.68, "O": 70.97, "Ta": 19.16, "Ti": 3.19}, "method": "One cell of this glass, which learned potentials quenched from the melt and DFT then relaxed. One cell's values scatter about the glass's. Springs kept the hot anions from pairing. So fast a quench leaves more disorder than a real glass has, and the composition may really crystallise or unmix. VASP then calculated the cells in r²SCAN+rVV10 at one k-point, without spin. A cell counts as relaxed if no force is over 0.15 eV/Å. A learned potential proposes how the ions follow a strain or a field, and directions in which it slides are pinned. That can leave one cell's modulus a fifth too high. The moduli are Voigt's averages, an upper bound. Neighbours are counted within 1.32 times the cation's usual distance to its three nearest anions, and their means are over the cations. The mean bond length averages each kind of bond's median. The formation energy is from the elements' crystals and molecules, whose runs had their own cutoff and k-meshes, with no correction. The electrons' responses are plain r²SCAN's. The spectrum is of independent electrons on a finer mesh, with the empty bands raised by HSE06's shift. Tauc's line is fitted where α is 30,000 to 200,000 per cm, and no gap is given where it ends well below the cells' lowest transitions. The index is at 633 nm, from ε∞ in a finite field, with that spectrum's dispersion.", "check_against_measurements": {"summary": "Against measurements on dense films and bulk glasses of oxides and oxynitrides, this method's mean error, and its root-mean-square error in a change, were: density 1% low and 5% (45 cases); Young's modulus 18% low and 21% (29 cases); index 1% high and 3% (34 cases); dielectric constant κ 3% low and 37% (76 cases); Tauc gap 13% low and 23% (31 cases, and 1 with no value). Over amorphous materials of all sorts, they were 1% high and 2% for 50 bond lengths, and 1% high and 13% for 53 coordination numbers. No formation energy or thermal conductivity was compared.", "properties": {"density": {"bar": "met", "least_change_taken_as_resolved": "12%"}, "Young's modulus": {"bar": "missed, with an error in a change of 21% (23% among films), against a bar of 11% and 64% for predicting no change", "least_change_taken_as_resolved": "26%"}, "refractive index": {"bar": "missed, with an error in a change of 4.1% among films, against a bar of 3.5% and 19% for predicting no change", "least_change_taken_as_resolved": "7%"}, "dielectric constant κ": {"bar": "missed, with an error in a change of 37% (45% among films), against a bar of 15% and 90% for predicting no change", "least_change_taken_as_resolved": "57%"}, "Tauc gap": {"bar": "missed, with an error in a change of 23%, against a bar of 9% and 39% for predicting no change", "least_change_taken_as_resolved": "26%"}, "mean bond length": {"bar": "missed, with an error in a change of 2.7% among films, against a bar of 2% and 22% for predicting no change", "least_change_taken_as_resolved": "4%"}, "mean coordination number": {"bar": "missed, with an error in a change of 13% (15% among films), against a bar of 10% and 69% for predicting no change", "least_change_taken_as_resolved": "17%"}}}, "atoms_in_the_cell": {"Nb": 6, "O": 71, "Ta": 20, "Ti": 3}, "density_g_per_cm3": 6.817, "youngs_modulus_gpa": 112.939, "mean_coordination": 5.897, "mean_bond_length_angstrom": 1.981, "formation_energy_ev_per_atom": -3.02, "bulk_modulus_gpa": 91.44, "shear_modulus_gpa": 43.635, "failures": [], "structure_from_the_learned_potential": {"cubic_cell_side_angstrom": 11.041, "positions_angstrom": {"Nb": [[0.616, 10.199, 10.121], [6.197, 6.237, 4.844], [9.247, 5.532, 5.99], [4.212, 0.699, 0.166], [3.47, 0.314, 4.254], [8.701, 3.496, 0.819]], "O": [[9.836, 4.199, 2.116], [7.331, 1.863, 4.763], [8.833, 7.564, 6.765], [5.796, 5.975, 3.035], [3.066, 7.748, 1.863], [9.651, 9.735, 5.343], [7.509, 0.036, 9.943], [9.742, 10.055, 9.46], [2.368, 0.94, 2.904], [4.303, 0.722, 9.328], [1.611, 4.051, 3.848], [7.734, 10.741, 3.151], [5.081, 1.624, 6.575], [3.207, 5.267, 9.116], [7.27, 8.373, 4.761], [10.912, 6.878, 5.613], [7.497, 2.205, 8.012], [5.397, 4.545, 5.215], [7.245, 4.878, 9.171], [10.712, 0.999, 10.452], [10.375, 4.849, 4.524], [5.755, 6.75, 8.709], [5.1, 4.0, 7.796], [6.507, 10.445, 6.084], [7.376, 8.803, 8.201], [3.595, 4.372, 2.083], [3.201, 2.215, 0.758], [2.592, 0.667, 5.862], [5.945, 3.167, 2.672], [4.927, 7.362, 5.625], [3.483, 7.982, 10.265], [8.298, 1.977, 1.834], [8.788, 7.393, 9.802], [9.713, 6.477, 1.023], [8.201, 5.824, 4.275], [1.397, 9.184, 5.987], [0.899, 8.583, 9.111], [7.202, 5.894, 6.544], [4.08, 10.041, 0.881], [0.831, 9.008, 3.219], [2.847, 2.606, 7.548], [6.126, 8.749, 10.623], [1.026, 6.801, 0.107], [9.79, 4.466, 10.316], [5.218, 0.54, 3.667], [8.769, 3.825, 6.526], [9.344, 5.599, 8.072], [0.487, 4.555, 6.73], [5.808, 1.035, 1.089], [0.747, 5.729, 8.986], [7.367, 4.679, 1.071], [10.07, 2.326, 8.281], [2.353, 6.935, 4.885], [5.219, 3.844, 10.832], [9.359, 7.892, 3.235], [8.385, 9.145, 1.004], [1.595, 0.027, 8.465], [2.712, 7.333, 7.543], [3.627, 2.597, 4.406], [2.823, 4.737, 6.273], [0.629, 9.261, 0.641], [2.047, 0.297, 10.901], [3.816, 9.808, 7.19], [5.116, 6.291, 0.411], [8.427, 2.458, 10.194], [0.913, 2.799, 1.548], [0.59, 6.411, 2.966], [8.555, 0.093, 7.274], [3.519, 9.509, 4.423], [6.037, 8.463, 2.21], [1.358, 3.126, 9.595]], "Ta": [[7.623, 6.776, 8.274], [1.253, 5.41, 5.092], [8.794, 3.716, 8.516], [6.959, 1.207, 6.441], [6.714, 1.447, 2.828], [7.734, 8.952, 2.863], [9.788, 5.963, 2.883], [4.68, 8.167, 0.803], [8.056, 9.308, 6.358], [5.213, 4.992, 9.323], [5.393, 4.692, 1.58], [2.493, 2.919, 2.633], [4.2, 3.374, 6.088], [3.167, 0.481, 7.702], [2.114, 7.16, 9.331], [0.077, 8.645, 4.864], [9.052, 0.865, 9.108], [7.865, 9.24, 10.254], [3.269, 8.332, 5.997], [1.793, 4.225, 8.138]], "Ti": [[1.305, 7.833, 1.776], [1.254, 1.984, 11.005], [10.326, 6.242, 10.374]]}}, "structure_relaxed_by_dft": {"cubic_cell_side_angstrom": 10.994, "positions_angstrom": {"Nb": [[0.614, 10.091, 10.044], [6.15, 6.262, 4.777], [9.154, 5.497, 5.95], [4.205, 0.678, 0.175], [3.436, 0.303, 4.23], [8.692, 3.526, 0.826]], "O": [[9.927, 4.22, 2.026], [7.318, 1.924, 4.731], [8.748, 7.513, 6.72], [5.688, 5.992, 2.993], [3.08, 7.658, 1.905], [9.675, 9.556, 5.287], [7.481, 0.063, 9.876], [9.694, 9.991, 9.382], [2.359, 0.906, 2.865], [4.291, 0.709, 9.293], [1.575, 4.071, 3.802], [7.738, 10.726, 3.192], [5.063, 1.627, 6.537], [3.18, 5.24, 9.109], [7.206, 8.299, 4.733], [10.821, 6.777, 5.716], [7.489, 2.178, 8.016], [5.368, 4.531, 5.154], [7.211, 4.883, 9.135], [10.664, 0.948, 10.406], [10.283, 4.813, 4.486], [5.696, 6.751, 8.636], [5.059, 4.009, 7.765], [6.525, 10.436, 6.001], [7.349, 8.798, 8.142], [3.539, 4.384, 2.032], [3.223, 2.188, 0.786], [2.547, 0.666, 5.836], [5.883, 3.16, 2.657], [4.839, 7.307, 5.577], [3.428, 8.017, 10.252], [8.286, 2.035, 1.873], [8.708, 7.363, 9.767], [9.714, 6.528, 1.016], [8.128, 5.797, 4.177], [1.379, 9.166, 5.971], [0.765, 8.416, 9.1], [7.135, 5.845, 6.482], [4.086, 9.983, 0.935], [0.917, 9.048, 3.174], [2.835, 2.573, 7.529], [6.094, 8.704, 10.579], [1.083, 6.705, 0.142], [9.724, 4.519, 10.258], [5.195, 0.574, 3.683], [8.704, 3.781, 6.497], [9.292, 5.587, 8.005], [0.462, 4.421, 6.708], [5.821, 0.994, 1.092], [0.731, 5.675, 8.937], [7.381, 4.735, 1.159], [10.07, 2.343, 8.258], [2.21, 6.982, 4.901], [5.257, 3.778, 10.791], [9.339, 7.882, 3.215], [8.358, 9.16, 0.996], [1.603, 10.933, 8.428], [2.731, 7.346, 7.551], [3.564, 2.595, 4.38], [2.796, 4.736, 6.262], [0.614, 9.176, 0.626], [2.051, 0.243, 10.862], [3.877, 9.799, 7.134], [5.078, 6.235, 0.315], [8.424, 2.472, 10.176], [0.891, 2.722, 1.559], [0.536, 6.489, 3.086], [8.577, 0.111, 7.199], [3.527, 9.452, 4.379], [6.05, 8.418, 2.189], [1.353, 3.088, 9.606]], "Ta": [[7.565, 6.766, 8.217], [1.207, 5.367, 5.1], [8.766, 3.715, 8.496], [6.954, 1.236, 6.393], [6.696, 1.439, 2.817], [7.735, 8.94, 2.847], [9.699, 5.931, 2.861], [4.661, 8.119, 0.826], [8.061, 9.284, 6.302], [5.193, 5.0, 9.317], [5.357, 4.656, 1.559], [2.489, 2.905, 2.634], [4.201, 3.39, 6.064], [3.163, 0.497, 7.665], [2.127, 7.091, 9.32], [0.177, 8.479, 4.778], [9.041, 0.869, 9.055], [7.824, 9.216, 10.195], [3.241, 8.344, 5.992], [1.762, 4.166, 8.119]], "Ti": [[1.317, 7.797, 1.789], [1.241, 1.917, 10.984], [10.312, 6.283, 10.317]]}}, "run_times": ["melt and quench on the learned potential PET-MAD-S 1.6 (with VASP's single points, to correct its pressure), 6 runs (100 to 103 atoms): 7,268 to 9,675 s each on 4 vCPUs (AMD EPYC).", "r²SCAN+rVV10 relaxation in VASP, 6 runs (100 to 103 atoms): 613 to 3,112 s each on 16 vCPUs (AMD EPYC, Intel Xeon).", "r²SCAN response to a field in VASP, 4 runs (100 to 103 atoms): 1,430 to 3,523 s each on 16 vCPUs (AMD EPYC, Intel Xeon).", "r²SCAN+rVV10 force constants in VASP, 4 runs (100 to 103 atoms): 705 to 919 s each on 16 vCPUs (AMD EPYC).", "r²SCAN+rVV10 elastic constants in VASP, 6 runs (100 to 103 atoms): 1,039 to 1,982 s each on 16 vCPUs (AMD EPYC, Intel Xeon).", "HSE06 levels in VASP, 4 runs (100 to 103 atoms): 258 to 398 s each on 16 vCPUs (AMD EPYC, Intel Xeon).", "r²SCAN optical spectrum in VASP, 4 runs (100 to 103 atoms): 748 to 1,595 s each on 16 vCPUs (AMD EPYC).", "r²SCAN response to a field in VASP (again, by damped steps, as the Born charges had missed their sum rule) (103 atoms): 4,583 s on 16 vCPUs (AMD EPYC)."]}